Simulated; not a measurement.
{"formula": "ReTe2Cl4", "space_group": "I-4", "property": "Bader charges", "method": {"name": "r²SCAN+rVV10, with Bader's analysis of the density", "program": "our DFT code", "known_error": "In our tests on over 100 crystals, our DFT code's and VASP's mean charges of an element differed by 0.01 e in the median, and by about 0.3 e at most, in perchlorates, where our DFT code's match a calculation with all the electrons."}, "notes": ["Sites are numbered by element in the order of the structure's list, and are given only where an element's atoms differ by 0.05 e or more.", "A Bader charge is not an oxidation state: in a salt it's usually smaller, and in an alloy it also counts how the atoms share the space.", "Our own script averages the atoms' charges, and gives any maximum of the density on a bond between two like atoms of a non-metal or metalloid to those atoms.", "The values leave out spin–orbit coupling.", "The remaining notes are on the crystal's structure and ground state.", "In a crystal of molecules, the gap in r²SCAN+rVV10 was typically 35 to 45% narrower than by G₀W₀ in our tests.", "With spin–orbit coupling a gap in r²SCAN+rVV10 is usually too narrow, so it needn't be nearer the real one than the gap without."], "caution": "The crystal's structure or ground state is in some doubt; see the notes after the results.", "values": {"mean_charges_e": {"Re": 0.6, "Te": 0.71, "Cl": -0.51}, "charges_of_unlike_sites_e": {"Te1": 0.23, "Te2": 1.19, "Cl1": -0.53, "Cl2": -0.54, "Cl3": -0.49, "Cl4": -0.46}, "mean_basin_volumes_Å3": {"Re": 15.3, "Te": 27.6, "Cl": 31.3}}, "structure": {"cell": {"a": 10.806, "c": 13.603}, "sites": [["Re", "8g", 0.0434, 0.1204, 0.0753], ["Te", "8g", 0.0692, 0.1897, 0.8932], ["Te", "8g", 0.2257, 0.2787, 0.133], ["Cl", "8g", 0.0215, 0.6588, 0.0966], ["Cl", "8g", 0.0681, 0.1428, 0.2577], ["Cl", "8g", 0.0913, 0.3435, 0.6607], ["Cl", "8g", 0.1237, 0.8046, 0.5093]], "relaxed_in": "r²SCAN+rVV10", "starting_structure": "a calculated one from the Materials Project"}, "ground_state": {"method": "r²SCAN+rVV10", "program": "our DFT code", "energy_above_hull_meV_per_atom": 5, "magnetic_order": "none"}, "notes_on_the_results": {"notes": ["The remaining notes are on the crystal's structure and ground state.", "The ground state's band edges weren't searched for again with spin–orbit coupling, so its gap with that may be too wide."]}, "run_times": {"this_property": ["Our DFT code, r²SCAN+rVV10 single point with Bader charges (28 atoms, 4×4×4 k-mesh): 49 s on 16 vCPUs (Intel Xeon)."]}}